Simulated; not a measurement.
{"formula": "Na2Sm2Ti3O10", "space_group": "I4/mmm", "property": "large polarons", "method": {"name": "r²SCAN, by Fröhlich's model and Feynman's solution of it, from the band masses, the Born charges and the vibrations at Γ", "program": "our DFT code", "known_error": "In our tests on six simple semiconductors and halides, the electrons' coupling lay within 20% of the value that follows from measurements in five (listed by Devreese, arXiv:cond-mat/0004497) and was half of it in CuCl (whose measured phonon we took from memory), and holes, edges of d or f bands and compounds of Pb, Bi or Po weren't tested; none of those tests used our PAW files with 4f in the core."}, "notes": ["The remaining notes are on the crystal's structure and ground state.", "Sm is calculated as trivalent, with its 4f electrons held in the core, so their moment and levels are left out. Its PAW file is pslibrary's, regenerated with an added f projector that was set by agreement with VASP.", "Sm's empty 4f level may really lie below the conduction band, and narrow the gap.", "The gap in r²SCAN is usually too narrow, unless a real 4f level lies inside it."], "caution": "Some of these results are doubtful; see the notes after them.", "structure": {"cell": {"a": 3.802, "c": 28.394}, "sites": [["Na", "4e", 0, 0, 0.288], ["Sm", "4e", 0, 0, 0.4247], ["Ti", "2a", 0, 0, 0], ["Ti", "4e", 0, 0, 0.1464], ["O", "4c", 0, 0.5, 0], ["O", "4e", 0, 0, 0.0674], ["O", "4e", 0, 0, 0.2079], ["O", "8g", 0, 0.5, 0.131]], "relaxed_in": "r²SCAN", "starting_structure": "a calculated one from the Materials Project"}, "values": {"electron_frohlich_coupling": null, "electron_polaron_binding_meV": null, "electron_polaron_mass_m_e": null, "hole_frohlich_coupling": null, "hole_polaron_binding_meV": null, "hole_polaron_mass_m_e": null, "mean_longitudinal_polar_phonon_meV": null}, "ground_state": {"method": "r²SCAN", "program": "our DFT code", "energy_above_hull_meV_per_atom": 46, "magnetic_order_without_4f_moments": "none"}, "notes_on_the_results": {"notes": ["A vibration at Γ is imaginary, at 96i cm⁻¹, so the crystal would distort. That vibration's kinetic energy is 73% O and 25% Sm. The model can't be solved with that vibration. ε∞, which doesn't depend on the vibrations, is 4.60."]}, "run_times": {"this_property": ["Our DFT code, r²SCAN DFPT Γ-point phonons, permittivity and Born charges with their ground state (17 atoms, 81 k-points, 400-point k-mesh for the field's response in a reduced basis): 12 min on 16 vCPUs (AMD EPYC).", "Our DFT code, r²SCAN single point with band energies, 2 runs (17 atoms, 49 k-points): 14 s (bands at 42 k-points) and 16 s (bands at 49 k-points) on 4 vCPUs.", "Together these used 3.2 vCPU-hours."]}}